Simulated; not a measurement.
{"formula": "Na3AuS2", "space_group": "R-3c", "property": "band gap under pressure", "method": {"name": "r²SCAN, from cells of slightly less and more volume with the shape and atoms relaxed, at 0 K", "program": "dft", "known_error": "In our tests of r²SCAN on nine mostly stiff crystals without moments, the gap's dE/d ln V was on average 1.0 eV from the measured one and its dE/dP 7 meV per GPa, though a soft crystal's error per GPa can be many times that."}, "notes": ["The slopes leave out spin–orbit coupling, which can change them.", "The remaining notes are on the crystal's structure and ground state.", "The gap in r²SCAN is typically 20 to 30% too narrow, by our tests."], "caution": "Some of these results are doubtful; see the notes after them.", "values": {"gap_slope_with_pressure_meV_per_GPa": 78.7, "gap_slope_with_log_volume_eV": -2.36, "least_direct_gap_slope_with_log_volume_eV": null, "hydrostatic_bulk_modulus_GPa": 30.0}, "structure": {"cell": {"a": 7.591, "c": 16.68}, "sites": [["Na", "18e", 0.2837, 0, 0.25], ["Au", "6b", 0, 0, 0], ["S", "12c", 0, 0, 0.1384]], "relaxed_in": "r²SCAN", "starting_structure": "a measured one from the Crystallography Open Database"}, "ground_state": {"method": "r²SCAN", "program": "dft", "energy_above_hull_meV_per_atom": 0, "band_gap_eV": 2.85, "band_gap_with_spin_orbit_eV": 2.82, "magnetic_order": "none"}, "notes_on_the_results": {"notes": ["With 2% less and more volume (steps of 0.02 in ln V), and the shape and atoms relaxed, the pressure changes by +0.62 and −0.57 GPa, which is a bulk modulus of 30.0 GPa. Each 1% of volume changes a by 0.42% and c by 0.16%.", "The r²SCAN gap changes by +47 meV when squeezed and by −48 meV when stretched, so dE/d ln V is −2.36 eV and dE/dP is 78.7 meV per GPa.", "The least direct gap changes by +44 meV when squeezed and by −60 meV when stretched. Those make no single slope. The squeezed side alone gives a dE/d ln V of −2.21 eV and the stretched side −3.01, and neither counts as a result."]}, "run_times": {"this_property": ["r²SCAN relaxation in a fixed cell, 5 runs (12 atoms, 175 k-points): from 7 s (1 step) to 11 s (3 steps) on 16 vCPUs (AMD EPYC), summing to 45 s.", "r²SCAN single point with band energies, 3 runs (12 atoms, 50 k-points, bands at 15 k-points): 10 to 11 s each on 4 vCPUs (AMD EPYC), summing to 31 s.", "Together these used 14 vCPU-minutes."]}}